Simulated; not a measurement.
{"formula": "TlCr3O8", "space_group": "P-3", "property": "refractive index and optical absorption", "method": {"name": "r²SCAN+U by independent particles, moved to HSE06's gap, without excitons, local fields, phonons or spin–orbit coupling", "program": "dft", "known_error": "We have no test on magnets, and in our tests on 54 other crystals with direct gaps over 1.2 eV, it missed the refractive index measured below the gap by 3% on average."}, "notes": ["In a magnet one shift for all transitions is crude, and those within an ion's own shell, which colour many such crystals, are missing. If p, d or f levels of Tl form a band edge, spin–orbit coupling mixes them, which can brighten a weak or forbidden transition, though not one that parity forbids.", "The onsets share the error of HSE06's gap. In our tests on 44 magnetic insulators of 3d metals, HSE06 missed the measured gap, mostly an edge of absorption, by 0.7 eV on average, and was usually too wide.", "Coordinates of k are in the reciprocal axes of the conventional cell.", "The remaining notes are on the crystal's structure and ground state.", "In our tests on oxides, the gap in r²SCAN with a U missed measured ones by 0.5 eV on average, and was about as often too wide as too narrow.", "r²SCAN+U can choose the wrong magnetic order, or give one to a crystal that really has none."], "caution": "The crystal's structure or ground state is in some doubt; see the notes after the results.", "values": {"refractive_index_at_long_wavelengths": 2.23, "electronic_permittivity": 4.96, "refractive_index_at_589_nm": 2.36, "refractive_index_at_589_nm_by_polarisation": {"across c": 2.38, "along c": 2.32}, "birefringence_at_long_wavelengths": 0.025, "birefringence_at_589_nm": 0.06, "abbe_number": 11, "onset_of_direct_absorption_at_1_per_μm_eV": 3.17, "onset_above_band_gap_eV": 0.12, "onset_of_direct_absorption_at_10_per_μm_eV": 3.23, "direct_absorption_at_589_nm_per_μm": 0, "efficiency_of_an_ideal_solar_cell_0.5_μm_thick_by_direct_absorption_percent": 2.9}, "structure": {"cell": {"a": 5.19, "c": 7.604}, "sites": [["Tl", "1a", 0, 0, 0], ["Cr", "1b", 0, 0, 0.5], ["Cr", "2d", "1/3", "2/3", 0.2801], ["O", "2d", "1/3", "2/3", 0.069], ["O", "6g", 0.0758, 0.3324, 0.3475]], "relaxed_in": "r²SCAN+U (U = 1 eV on Cr)", "starting_structure": "a calculated one from the Alexandria database"}, "ground_state": {"method": "r²SCAN+U", "program": "dft", "energy_above_hull_meV_per_atom": 7, "magnetic_order": "ferromagnetic", "kind_of_order_is_decided_in_this_method": false}, "notes_on_the_results": {"notes": ["Every transition is moved up by 1.20 eV, which makes the least direct gap 3.17 eV, as in HSE06. The band gap in HSE06 is 3.04 eV, and without a phonon or the flip of a spin nothing is absorbed between the two.", "The transition across r²SCAN+U's least direct gap, at a point near k = (0.42, −0.13, 0.17), is weak: its Kane energy 2|p|²/m is 0.19 eV, as a mean over polarisations (0.26 across c and 0.03 along c). The first transition at that point whose mean Kane energy is 1 eV or more lies 2.15 eV higher. But absorption is strong just above that gap, so the transition across the least direct gap doesn't describe the edge.", "The polarisations' onsets lie close together: their spread, from where one reaches 1 per μm to where all do, is 0.03 eV.", "Up to 10 eV, the mean ε₂, smoothed by 0.1 eV, has peaks of 2.8 at 3.5 eV, 7.3 at 4.7 eV, 5.3 at 5.7 eV and 6.1 at 8.9 eV.", "Sunlight (AM1.5G) offers 1.6 mA/cm² above the band gap of 3.04 eV, of which a film 500 nm thick on a mirror, with no reflection at its front, absorbs 1.2 by direct transitions. With only the radiative loss of a perfect absorber with that gap, a film's efficiency would be 2.9%.", "The remaining notes are on the crystal's structure and ground state.", "The crystal lies 7 meV per atom above another structure of this formula, one from the Materials Project in space group C2/m.", "The magnetic order is undecided, since the lowest states are too close to rank with confidence."]}, "run_times": {"this_property": ["HSE06 single point with band energies (12 atoms, 48 k-points, bands at 4 k-points, spin-polarised): 38 s on 16 vCPUs (Intel Xeon).", "r²SCAN+U single point with independent-particle optics (12 atoms, 294 k-points, 106 bands, k·p interpolation between the k-points, spin-polarised): 70 s on 16 vCPUs (Intel Xeon).", "r²SCAN+U single point with independent-particle optics (12 atoms, 294 k-points, 1 k-point for the optics, 33 empty bands, spin-polarised): 30 s on 16 vCPUs (Intel Xeon).", "Together these used 37 vCPU-minutes."]}}